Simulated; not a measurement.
{"formula": "Na5TiCl8", "space_group": "Cmmm", "property": "refractive index and optical absorption", "method": {"name": "r²SCAN+U+rVV10 by independent particles, moved to HSE06's gap, without excitons, local fields, phonons or spin–orbit coupling", "program": "dft", "known_error": "We have no test on magnets, and in our tests on 54 other crystals with direct gaps over 1.2 eV, it missed the refractive index measured below the gap by 3% on average."}, "notes": ["In a magnet one shift for all transitions is crude, and those within an ion's own shell, which colour many such crystals, are missing.", "The onsets share the error of HSE06's gap. In our tests on 44 magnetic insulators of 3d metals, HSE06 missed the measured gap, mostly an edge of absorption, by 0.7 eV on average, and was usually too wide.", "The remaining notes are on the crystal's structure and ground state.", "In our tests on five chlorides and bromides, the gap in r²SCAN with a U was up to 1.5 eV too narrow.", "r²SCAN+U+rVV10 can choose the wrong magnetic order, or give one to a crystal that really has none.", "A U can give moments to a compound with one d electron that really has none, as it does the metal SrVO₃, and VO₂, whose ions really pair."], "caution": "The crystal's structure or ground state is in some doubt; see the notes after the results.", "values": {"refractive_index_at_long_wavelengths": 1.64, "electronic_permittivity": 2.7, "refractive_index_at_589_nm": 1.67, "refractive_index_at_589_nm_by_polarisation": {"along a": 1.67, "along b": 1.65, "along c": 1.68}, "birefringence_at_long_wavelengths": 0.027, "birefringence_at_589_nm": 0.032, "abbe_number": 34, "onset_of_direct_absorption_at_1_per_μm_eV": 4.63, "onset_above_band_gap_eV": 1.78, "onset_of_direct_absorption_at_10_per_μm_eV": 4.73, "direct_absorption_at_589_nm_per_μm": 0, "efficiency_of_an_ideal_solar_cell_0.5_μm_thick_by_direct_absorption_percent": 0.0}, "structure": {"cell": {"a": 7.755, "b": 11.046, "c": 7.837}, "sites": [["Na", "2a", 0, 0, 0], ["Na", "8m", 0.25, 0.25, 0.2423], ["Ti", "2d", 0, 0, 0.5], ["Cl", "4i", 0, 0.2459, 0], ["Cl", "4j", 0, 0.2251, 0.5], ["Cl", "8o", 0.2242, 0, 0.2824]], "relaxed_in": "r²SCAN+U+rVV10 (U = 1.4 eV on Ti)", "starting_structure": "a calculated one, made by putting other elements into a structure from the Materials Project or the Crystallography Open Database and relaxing it with the learned potential PET-OMat"}, "ground_state": {"method": "r²SCAN+U+rVV10", "program": "dft", "energy_above_hull_meV_per_atom": 5, "magnetic_order": "ferromagnetic", "kind_of_order_is_decided_in_this_method": false}, "notes_on_the_results": {"notes": ["Every transition is moved up by 1.01 eV, which makes the least direct gap 2.86 eV, as in HSE06. That is also its band gap, to within 0.02 eV.", "The transition across r²SCAN+U+rVV10's least direct gap, at Γ, is forbidden or nearly so: its Kane energy 2|p|²/m is under 0.01 eV. The first transition at that point whose mean Kane energy is 1 eV or more lies 2.44 eV higher.", "Direct absorption that is under 1 per μm, but can still matter in a thick piece, begins at the least direct gap of 2.86 eV.", "The polarisations' onsets lie close together: their spread, from where one reaches 1 per μm to where all do, is 0.07 eV.", "Up to 10 eV, the mean ε₂, smoothed by 0.1 eV, has 5 peaks, of which the lowest in energy and the most prominent are 1.2 at 5.5 eV, 1.1 at 6.1 eV, 1.7 at 7.6 eV and 1.8 at 8.5 eV.", "Sunlight (AM1.5G) offers 2.7 mA/cm² above the band gap of 2.85 eV, of which a film 500 nm thick on a mirror, with no reflection at its front, absorbs 0.0. With only the radiative loss of a perfect absorber with that gap, a film's efficiency would be 0.0%.", "The remaining notes are on the crystal's structure and ground state.", "The magnetic order is undecided, since the lowest states are too close to rank with confidence.", "The gap depends on the order: in r²SCAN+U+rVV10 and on the same k-points, another state, with opposed spins and no net moment, has a gap that is 0.13 eV wider."]}, "run_times": {"this_property": ["HSE06 single point with band energies (14 atoms, 3×3×3 k-mesh, bands at 5 k-points, spin-polarised): 16 s on 16 vCPUs (AMD EPYC).", "r²SCAN+U+rVV10 single point with independent-particle optics (14 atoms, 144 k-points, 36-point k-mesh for the optics, 124 bands, k·p interpolation between the k-points, spin-polarised): 32 s on 16 vCPUs (Intel Xeon).", "r²SCAN+U+rVV10 single point with independent-particle optics (14 atoms, 144 k-points, 1 k-point for the optics, 30 empty bands, spin-polarised): 44 s on 16 vCPUs (Intel Xeon).", "Together these used 25 vCPU-minutes."]}}